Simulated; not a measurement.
{"formula": "C3H9F6N3O2V2", "space_group": "P222_1", "property": "relaxed structure and formation energy", "method": {"name": "r²SCAN+U+rVV10 (U = 1 eV on V)", "program": "dft", "known_error": "On molecular and organic crystals with hydrogen in our tests, none with a Hubbard U, it put 14 formation energies 0.1 eV per atom below their measured enthalpies, and made volumes 5% too small, on average. Its competing phases and elements may have used one too. Put on one zero, their energies agreed within 0.13 meV per atom in nine of ten, but about one magnetic run in fifty ended in another state."}, "notes": ["The hull is built from a list of measured and predicted phases of these elements, in the same method. Most of those were relaxed by a learned potential and then loosely by DFT, which in a few left the potential's cell as it was.", "The energies of the metals with a U, and of O₂, F₂ and Cl₂, each have a shift that is fitted to measured formation enthalpies.", "In our tests on fluorides of Cr and Co, the method favoured the metal's higher valence by about 0.2 eV per metal atom, which bears on the energy above the hull.", "The formation energy leaves out zero-point energy, which matters with so much hydrogen, and in our tests those of compounds rich in N–H bonds lay 0.06 to 0.19 eV per atom below their measured enthalpies.", "An organic compound can lie far above the hull and still keep, since its bonds change only over high barriers.", "The groups are judged by their atoms' distances, and leave out bonds to metals.", "A label such as C1 counts that element's sites, in the structure's order.", "Our list of phases has no other structure of this formula, so none was compared.", "Its gap is called direct or indirect in the zone of the magnetic cell, which is twice as large as the crystal's primitive cell and folds its bands.", "In our tests on six oxides and oxyhalides of Ti or V with one d electron, the gap in r²SCAN with a U was 0.1 to 0.7 eV too narrow in three, but about 0.8 too wide in the three whose measured gaps are only 0.1 to 0.2 eV.", "r²SCAN+U+rVV10 can choose the wrong magnetic order, or give one to a crystal that really has none.", "A U can give moments to a compound with one d electron that really has none, as it does the metal SrVO₃, and VO₂, whose ions really pair."], "caution": "Some of these results are doubtful; see the notes after them.", "values": {"formation_energy_eV_per_atom": -1.345, "energy_above_hull_meV_per_atom": 105, "band_gap_eV": 2.64, "gap_is_direct": true, "least_direct_gap_eV": 2.64, "density_g_per_cm3": 2.26, "volume_Å3_per_atom": 9.82, "magnetic_order": "antiferromagnetic", "kind_of_order_is_decided_in_this_method": true, "net_moment_μB_per_formula_unit": 0.0, "covalent_groups_of_non_metals_per_formula_unit": {"C3H5N2": 1, "NH4": 1}, "dimensions_of_bonding": 1, "is_polar": false, "nearest_neighbours_Å": {"N–H": 1.03, "C–H": 1.08, "V–O": 1.59, "H–F": 1.69, "V–F": 1.91}, "neighbours": {"V": "1 O at 1.59 Å and 5 F (4 at 1.91 to 1.95 and 1 at 2.24 Å) [VOF₅ octahedron, uneven bonds, angles 74 to 105°]", "C1": "1 H at 1.08 Å and 2 N at 1.33 Å (N–C–N 107°)", "C2": "1 H at 1.08 Å, 1 C at 1.36 Å and 1 N at 1.37 Å (C–C–N 107°)", "O": "1 V at 1.59 Å", "N1": "4 H at 1.03 Å", "N2": "1 H at 1.03 Å and 2 C at 1.33 and 1.37 Å (C–N–C 110°)", "H1 and H3": "1 C at 1.08 Å", "H2 and H4": "1 N at 1.03 Å, facing 1 F at 1.81 to 1.88 Å (N–H···F 167 to 169°)", "H5": "1 N at 1.03 Å, facing 1 F at 1.69 Å (N–H···F 167°)", "F1": "2 V at 1.94 and 1.95 Å (160° apart)", "F2": "1 H at 1.69 Å (bonded to another atom) and 1 V at 1.91 Å", "F3": "1 H at 1.88 Å (bonded to another atom) and 2 V at 1.94 and 2.24 Å (V–F–V 106°)"}, "shortest_distances_of_other_pairs_Å": {"V–V": 3.34}, "lowest_mixture_of_other_formulas": [{"formula": "(NH4)2VF5", "space_group": "Pnma", "share_of_atoms": 0.64, "formation_energy_eV_per_atom": -1.549}, {"formula": "C3H3O3N3", "space_group": "C2/c", "share_of_atoms": 0.16, "formation_energy_eV_per_atom": -0.724, "structure_is_from": "the Materials Project"}, {"formula": "VOF", "space_group": "Pmn2_1", "share_of_atoms": 0.12, "formation_energy_eV_per_atom": -2.849, "structure_is_from": "our own calculations"}, {"formula": "C", "share_of_atoms": 0.08}], "energy_above_that_mixture_meV_per_atom": 105}, "measured": ["The calculation began from the structure of COD 7028215 (doi:10.1039/c3dt52385c).", "Measured: volume 10.21 Å³/atom (93 K, diffraction)."], "structure": {"cell": {"a": 3.84, "b": 6.513, "c": 19.643}, "sites": [["V", "4e", 0.4289, 0.4347, 0.0821], ["C", "2c", 0, 0.1993, 0.25], ["C", "4e", 0.1011, 0.1239, 0.7216], ["O", "4e", 0.4337, 0.4825, 0.8417], ["N", "2a", 0.939, 0, 0], ["N", "4e", 0.1598, 0.0782, 0.2948], ["H", "2c", 0, 0.3645, 0.25], ["H", "4e", 0.096, 0.0424, 0.04], ["H", "4e", 0.2133, 0.2481, 0.6927], ["H", "4e", 0.2162, 0.1218, 0.5132], ["H", "4e", 0.3097, 0.1242, 0.3353], ["F", "4e", 0.0701, 0.4121, 0.4331], ["F", "4e", 0.4286, 0.144, 0.096], ["F", "4e", 0.435, 0.3219, 0.9744]], "relaxed_in": "r²SCAN+U+rVV10 (U = 1 eV on V)", "before_relaxation": {"source": "a measured one from the Crystallography Open Database", "space_group": "P222_1", "cell": {"a": 3.861, "b": 6.664, "c": 19.84}, "sites": [["V", "4e", 0.4549, 0.4324, 0.0802], ["C", "2c", 0, 0.1864, 0.25], ["C", "4e", 0.0938, 0.1244, 0.7215], ["O", "4e", 0.4566, 0.4849, 0.8449], ["N", "2a", 0.9693, 0, 0], ["N", "4e", 0.1492, 0.0722, 0.2953], ["H", "2c", 0, 0.305, 0.25], ["H", "4e", 0.145, 0.023, 0.04], ["H", "4e", 0.168, 0.22, 0.695], ["H", "4e", 0.182, 0.097, 0.51], ["H", "4e", 0.272, 0.111, 0.3288], ["F", "4e", 0.0427, 0.4112, 0.4327], ["F", "4e", 0.4571, 0.1471, 0.0965], ["F", "4e", 0.4628, 0.3252, 0.9746]]}}, "notes_on_the_results": {"notes": ["DFT reaches this structure both by itself and after a learned potential has taken the relaxation's first steps. No distortion of lower symmetry was looked for, except any that an order of spins or orbitals brings, so the crystal may be unstable against one.", "Through its 1 O and 5 F, V shares an edge with 1 V, and corners with 2 V (V–F–V 160°). That count leaves out C and N.", "The strongest bonds, judged by their lengths, form chains and separate C₃H₅N₂ and NH₄ groups, and the shortest contact between those is H–F at 1.69 Å. Between atoms other than H it is N–F at 2.70 Å.", "The formation energy is relative to V's fitted energy, graphite, O₂'s fitted energy, N₂ molecules, H₂ molecules and F₂'s fitted energy.", "The relaxed crystal is itself among the listed phases, and the Materials Project or the COD lists a sample in its space group.", "Occupations of the d shells' natural orbitals, out of 1 for each spin, with U = 1 eV on V: V, majority 0.99, 0.37, 0.30, 0.29, 0.18 and minority 0.32, 0.23, 0.22, 0.18, 0.08.", "The electrons with a U may settle in several states, and this is the lowest that a search found in this cell."]}, "run_times": {"relaxation_and_ground_state": ["The learned potential PET-OMat, first guess at the structure, which DFT may not use (50 atoms): 29 s on 4 vCPUs (AMD EPYC).", "r²SCAN+U+rVV10 single point, 26 runs (spin-polarised): from 16 s (50 atoms, 18 k-points, light settings) to 42 s (100 atoms, 10 k-points, light settings) on 16 vCPUs (AMD EPYC), summing to 11 min.", "r²SCAN+U+rVV10 single point (50 atoms, 18 k-points, light settings): 26 s on 4 vCPUs (AMD EPYC).", "r²SCAN+U+rVV10 search for the lowest filling of the orbitals, 2 runs (spin-polarised, light settings): 29 s (50 atoms, 8 k-points) and 41 s (100 atoms, 4 k-points) on 16 vCPUs (AMD EPYC).", "r²SCAN+U+rVV10 search for the lowest filling of the orbitals (50 atoms, 8 k-points, spin-polarised, light settings): 37 s on 4 vCPUs (AMD EPYC).", "r²SCAN+U+rVV10 relaxation, 6 runs (spin-polarised): from 30 s (50 atoms, 18 k-points, 2 steps) to 2.8 min (100 atoms, 42 k-points, 6 steps) on 16 vCPUs (AMD EPYC), summing to 8.4 min.", "r²SCAN+U+rVV10 single point with band energies, 2 runs (100 atoms, 42 k-points, spin-polarised): 1.9 min (bands at 15 k-points) and 2.6 min (bands at 21 k-points) on 16 vCPUs (AMD EPYC).", "Together these used 6.9 vCPU-hours."]}}